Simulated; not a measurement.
{"formula": "Ca2MnIr4P3", "space_group": "P-4m2", "property": "orbital make-up of the electronic states", "method": {"name": "r²SCAN, with Löwdin's projections of the states", "program": "our DFT code", "known_error": "In our tests on 61 crystals, our DFT code and VASP agreed within 0.05 eV on a centre and 1 point on a share nine times in ten, but another choice of orbitals often changes a share by 10 to 60% of itself, and typically moves a centre by 0.1 eV, or by 0.3 for an early metal's d and 0.7 for a metal's p."}, "notes": ["Our DFT code projects the states on free atoms' orbitals, made orthogonal by Löwdin's method, and our own script averages over energy, so counts and shares are approximate.", "A shell's centre is the mean energy of the middle 80% of its filled states, over all its element's atoms, and its marks are the means around their 10% and 90% points. Its count includes its share of the bonds, so a formally empty shell has one too.", "Energies are from the Fermi level, and states are counted down to −12 eV, or −17 for P 3p. A shell may have gaps between its marks, so its centre is a mean and needn't be a level. Weight in a distant band can pull a mark far out, and the centre too.", "Densities of states are of both spins, and are converged to about 5%, except beside narrow peaks and in dips. Those at the Fermi level are averaged over about 0.1 eV, so beside a steep edge they take in its tail.", "The rest of the states lies in shells that aren't named, such as most elements' outer s, or in no orbital, as between the atoms. Most metals' empty p shells aren't projected on, so their neighbours' counts and shares take in part of that weight.", "The empty d shell of Ca is projected on for the shares, and not for the counts.", "The d shell of Ca is wide enough to take in part of the neighbours' states, so its weight at the Fermi level can be too high.", "These states are calculated without spin–orbit coupling, which would split Ir 5d.", "The remaining notes are on the crystal's structure and ground state.", "r²SCAN can give a metal moments that are too large, or that the real one lacks, and can choose the wrong order."], "values": {"filled_shells": {"Mn 3d": {"electrons_per_atom": 5.7, "centre_eV": -2.86, "lower_mark_eV": -4.8, "upper_mark_eV": -1.0}, "Ir 5d": {"electrons_per_atom": 8.1, "centre_eV": -3.45, "lower_mark_eV": -6.1, "upper_mark_eV": -1.3}, "P 3p": {"electrons_per_atom": 3.7, "centre_eV": -5.23, "lower_mark_eV": -7.3, "upper_mark_eV": -1.1}}, "states_at_the_fermi_level_per_eV_per_atom": 0.35, "mean_states_per_eV_per_atom_in_ranges_from_the_fermi_level": {"−1.5 to 0 eV": 0.52, "−0.3 to 0 eV": 0.45, "0 to 0.3 eV": 0.21, "0 to 1.5 eV": 0.42}, "shares_at_the_fermi_level_percent": {"Ir 5d": 37, "P 3p": 29, "Ca 3d": 15, "Mn 3d": 7, "the rest": 12}, "states_at_the_fermi_level_per_eV_per_atom_of_its_element": {"Ca 3d": 0.26, "Mn 3d": 0.24, "Ir 5d": 0.32, "P 3p": 0.33}}, "structure": {"cell": {"a": 4.061, "c": 9.846}, "sites": [["Ca", "2g", 0, 0.5, 0.2485], ["Mn", "1a", 0, 0, 0], ["Ir", "1c", 0.5, 0.5, 0.5], ["Ir", "1d", 0, 0, 0.5], ["Ir", "2g", 0, 0.5, 0.8651], ["P", "1b", 0.5, 0.5, 0], ["P", "2g", 0, 0.5, 0.6348]], "relaxed_in": "r²SCAN", "starting_structure": "a calculated one from the Alexandria database"}, "ground_state": {"method": "r²SCAN", "program": "our DFT code", "energy_above_hull_meV_per_atom": 64, "magnetic_order": "antiferromagnetic"}, "notes_on_the_results": {"notes": ["Within 1.5 eV of the Fermi level the density of states, per eV and atom and averaged over about 0.1 eV, is highest (0.87) at +1.15 eV. It stays above half of that from +0.78 to +1.43 eV. Within 1.5 eV of the Fermi level it is lowest (0.18) at +0.20 eV."]}, "run_times": {"this_property": ["Our DFT code, r²SCAN single point with density of states, 2 runs (20 atoms, 7×7×7 k-mesh, 12×12×12 k-mesh for the density of states, spin-polarised): 6.6 to 6.7 min each on 16 vCPUs (Intel Xeon).", "Of these, the runs added for the analysis of the shells (methods run: r²SCAN) used 1.8 vCPU-hours.", "Of these, the runs added for the analysis of the Fermi level (methods run: r²SCAN) used 1.8 vCPU-hours.", "A calculation may also rest on runs that weren't added for it."]}}